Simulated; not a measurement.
{"formula": "RbCrUO6(OH)·H2O", "space_group": "P2_1/c", "property": "elastic stiffness", "method": {"name": "r²SCAN, from the stresses under strains of about 1% with the atoms relaxed, at 0 K", "program": "dft", "known_error": "In our tests of r²SCAN on semiconductors and insulators without moments, the bulk modulus was typically 6% from the measured one (167 crystals), and the shear modulus 4%, mostly too high (57)."}, "notes": ["The constants are the independent ones, in Voigt's notation, with x along a and y in the plane of a and b.", "The first three moduli are a polycrystal's, as Hill's means of Reuss's and Voigt's bounds, and they give the sound speeds and the Debye temperature. The hydrostatic bulk modulus is a single crystal's, in the limit of zero pressure. The minimum conductivity is Cahill's estimate of what vibrations alone would carry in the same solid fully disordered, at high temperature, and isn't the crystal's.", "An elastically stable crystal can still have unstable vibrations.", "The values leave out spin–orbit coupling.", "The remaining notes are on the crystal's structure and ground state.", "Where empty 5f levels set the gap, that in r²SCAN can be far narrower than a hybrid functional's, and we haven't tested it against measurement.", "With spin–orbit coupling a gap in r²SCAN is usually too narrow, so it needn't be nearer the real one than the gap without."], "caution": "Some of these results are doubtful; see the notes after them.", "values": {"bulk_modulus_GPa": 19.1, "shear_modulus_GPa": 10.4, "young_modulus_GPa": 26.4, "poisson_ratio": 0.27, "elastically_stable": true, "elastic_constants_GPa": {"C11": 22.3, "C12": 15.2, "C13": 12.9, "C22": 38.7, "C23": 11.7, "C33": 42.5, "C44": 21.6, "C55": 10.4, "C66": 8.4, "C15": 2.5, "C25": 10.2, "C35": -3.8, "C46": 1.7}, "density_g_per_cm3": 4.14, "hydrostatic_bulk_modulus_GPa": 17.8, "bulk_modulus_bounds_GPa": [17.8, 20.3], "shear_modulus_bounds_GPa": [8.5, 12.3], "universal_anisotropy_index": 2.4, "bulk_over_shear_modulus": 1.84, "young_moduli_along_x_y_z_GPa": [14.6, 19.6, 29.8], "linear_compressibilities_along_x_y_z_per_TPa": [31.4, 16.9, 7.42], "longitudinal_sound_speed_km_per_s": 2.82, "transverse_sound_speed_km_per_s": 1.58, "mean_sound_speed_km_per_s": 1.76, "debye_temperature_K": 215, "minimum_lattice_thermal_conductivity_W_per_m_K": 0.56}, "structure": {"cell": {"a": 8.23, "b": 11.599, "c": 9.224, "beta": 112.78}, "sites": [["Rb", "4e", 0.086, 0.2138, 0.4892], ["Cr", "4e", 0.298, 0.6428, 0.4788], ["U", "4e", 0.477, 0.5761, 0.1798], ["O", "4e", 0.0277, 0.6075, 0.7597], ["O", "4e", 0.1026, 0.62, 0.3519], ["O", "4e", 0.2837, 0.4916, 0.145], ["O", "4e", 0.2938, 0.7434, 0.0844], ["O", "4e", 0.3314, 0.1622, 0.2904], ["O", "4e", 0.3666, 0.5292, 0.5932], ["O", "4e", 0.4036, 0.5831, 0.9049], ["O", "4e", 0.4341, 0.6713, 0.3892], ["H", "4e", 0.0237, 0.0324, 0.7775], ["H", "4e", 0.1543, 0.5937, 0.8045], ["H", "4e", 0.4275, 0.6591, 0.8729]], "relaxed_in": "r²SCAN", "starting_structure": "a measured one from the Crystallography Open Database"}, "ground_state": {"method": "r²SCAN", "program": "dft", "energy_above_hull_meV_per_atom": 0, "magnetic_order": "none"}, "notes_on_the_results": {"notes": ["The crystal is so anisotropic that its polycrystal's shear modulus, and what follows from that, is only a rough guide.", "The remaining notes are on the crystal's structure and ground state.", "The ground state's band edges weren't searched for again with spin–orbit coupling, so its gap with that may be too wide."]}, "run_times": {"this_property": ["r²SCAN relaxation in a fixed cell for the elastic constants, 9 runs (56 atoms, 24 k-points): from 61 s (4 steps) to 2.8 min (7 steps) on 16 vCPUs (Intel Xeon), summing to 15 min."]}}